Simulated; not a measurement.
{"formula": "Cu2HgIn2S5", "space_group": "Cm", "property": "point defect", "of": {"defect": "N on S's site", "site": ["S", "2a", 0.2857, 0, 0.526]}, "method": {"name": "HSE06 supercell at one k-point, with the atoms held where r²SCAN left them after a search in PBEsol, and corrected for its size", "program": "VASP 6.6.1, with our DFT code for the band gap and the permittivities, and pydefect 0.10.1 for the correction", "known_error": "Only two deep acceptors' levels were checked, which were 0.06 and 0.13 eV deeper than measured; those tests had no host whose gap r²SCAN closes."}, "notes": ["A shallow level's depth isn't the hybrid's own, since the model takes its mass and permittivity from the study in r²SCAN.", "The remaining notes are on the crystal's structure and ground state.", "r²SCAN puts Cu's and Ag's filled d levels too high, so such a compound's gap is typically 0.6 to 1.1 eV too narrow, and can close."], "caution": "Some of these results are doubtful; see the notes after them.", "values": {"host_band_gap_eV": 0.74, "stable_charges": [0, -1], "transition_levels": [{"charges": "0/-1", "above_valence_band_eV": 0.03, "below_conduction_band_eV": 0.72, "kind": "shallow acceptor"}]}, "structure": {"cell": {"a": 20.693, "b": 3.966, "c": 5.594, "beta": 105.4}, "sites": [["Cu", "2a", 0, 0, 0], ["Cu", "2a", 0.1904, 0, 0.1943], ["Hg", "2a", 0.4031, 0, 0.4162], ["In", "2a", 0.5949, 0, 0.6054], ["In", "2a", 0.7924, 0, 0.8068], ["S", "2a", 0.0946, 0, 0.3321], ["S", "2a", 0.2857, 0, 0.526], ["S", "2a", 0.4997, 0, 0.7936], ["S", "2a", 0.6939, 0, 0.9818], ["S", "2a", 0.9012, 0, 0.1216]], "relaxed_in": "r²SCAN", "starting_structure": "a calculated one, made by putting other elements into a structure from the Materials Project or the Crystallography Open Database and relaxing it with the learned potential PET-OMat"}, "ground_state": {"method": "r²SCAN", "program": "our DFT code", "energy_above_hull_meV_per_atom": 13, "magnetic_order": "none"}, "notes_on_the_results": {"notes": ["Charges from +1 to −1 were calculated, in a supercell of 50 atoms whose images lie 9.7 Å apart. There, at one mean-value k-point, away from Γ, VASP relaxed twelve defect structures with PBEsol, and then, with r²SCAN, the best at each charge that the defect held. A relaxation stops, often at its first step in the second functional, once it is predicted to gain under 4 meV more in the first or 8 meV in the second, and that gain is counted. One that runs out of steps may have up to 50 meV left. The size correction (after Kumagai and Oba) uses a static permittivity of 13.9 to 15.8 by axis, from our DFT code's perturbation theory with r²SCAN. That functional gives this crystal next to no gap, so the permittivity is a rough one, from a coarse k-mesh that avoids the points of high symmetry. Of three sites it is on the one that is lowest at a charge of −1, by 0.26 and 0.58 eV in PBEsol. Its other charges were started only there, and on another site its levels may differ. Of the five sites that S has, only three were calculated.", "VASP then ran HSE06 on two of the defect's structures and on the perfect cell, with the atoms held. Those are the states that were stable in r²SCAN or might become so, and the hybrid hasn't tested any other charge. The valence-band top is the perfect cell's highest level, moved by r²SCAN's step from its k-point to the true top, and the gap of 0.7 eV is HSE06's by our DFT code. Spin–orbit coupling is left out, and may narrow that gap by up to a few tenths of an eV.", "As the Fermi level rises through the gap, the defect's charge goes from 0 to −1. (0/−1) is shallow: no deeper state of its hole was found, and a hydrogen-like model with a calculated band mass of 0.43 free-electron masses binds it by roughly 0.027 eV. No positive state was found to be stable in the gap.", "Counting from the valence-band top, the study from r²SCAN's energies, in the same gap, has (0/−1) shallow, about 0.027 eV from the valence-band top by a hydrogen-like model.", "At a charge of −1, it has 1 Cu at 1.99 Å, 2 In at 2.13 Å and 1 Hg at 2.25 Å, where S had 1 Cu at 2.32 Å, 2 In at 2.51 Å and 1 Hg at 2.66 Å.", "With so narrow a gap in r²SCAN the bands are far from parabolic, so the band mass is rough, and so is a shallow level's depth. Only the nearest neighbours are listed, so longer bonds may be left out.", "In r²SCAN the crystal's bands meet or nearly do, so its step to the valence-band top is rough."]}, "run_times": {"this_property": ["Our DFT code, r²SCAN single point (10 atoms, 40 k-points): 10 s on 4 vCPUs (AMD EPYC).", "Our DFT code, HSE06 single point with band energies, 2 runs (10 atoms, 100 k-points): 4.4 min (bands at 1 k-point) and 7.2 min (bands at 5 k-points) on 16 vCPUs (AMD EPYC).", "Our DFT code, HSE06 single point (10 atoms, 100 k-points): 3.1 min on 16 vCPUs (AMD EPYC).", "Our DFT code, r²SCAN single point with band energies (10 atoms, 100 k-points, bands at 4 k-points): 22 s on 4 vCPUs (AMD EPYC).", "Our DFT code, r²SCAN DFPT permittivity and Born charges with their ground state (10 atoms, 48 k-points): 2.5 min on 16 vCPUs (AMD EPYC).", "Our DFT code, r²SCAN DFPT Γ-point phonons with their ground state (10 atoms, 48 k-points): 17 min on 16 vCPUs (AMD EPYC).", "pydefect, finite-size charge corrections, 12 runs: 2 to 3 s each on 4 vCPUs (AMD EPYC), summing to 27 s.", "Its runs, timed or not, include those on the perfect crystal, and the semilocal search for the defect's structures."]}}